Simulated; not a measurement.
{"reaction": "Bi(NEt2)3 + H2O → Bi(NEt2)2(OH) + HNEt2", "what": "Exchange of NEt2 in tris(diethylamido)bismuth with H2O, in the gas", "ligands": {"NEt2": "diethylamido", "OH": "hydroxo"}, "about": "Each species is calculated as one uncharged molecule in vacuum, in its lowest form found, whatever its form in a real solid, liquid or vapour. Molecules are chosen to fill series, and some have never been made.", "series": ["Exchange of NEt2 in M(NEt2)3 with H2O, in the gas", "Exchange of X in BiX3 with H2O, in the gas"], "method": {"program": "The DFT code, in Gaussian basis sets, with all electrons and scalar relativity (X2C).", "structures": "Shapes, conformers and spins were searched with the learned potential OrbMol-v2. The lowest few of each spin were then relaxed in PBE0-D3(BJ), which also gave the harmonic vibrations. That used x2c-TZVPPall on C and H, and the energies' basis on other atoms.", "energies": "Single points on those structures, each with a search for lower electronic states, in x2c-TZVPPall (quadruple zeta from K on) with added diffuse functions, and with no counterpoise correction. Open shells are unrestricted, and so is a singlet where that lowers it. Each species has the spin that is lowest in ωB97M-V, which is the main method. ωB97M(2) is a double hybrid.", "thermal_terms": "An ideal gas at 1 bar, of rigid rotors with PBE0-D3(BJ)'s unscaled harmonic vibrations. The entropy of modes under about 100 cm⁻¹ is damped by Grimme's formula. Only one conformer counts, so entropies and free energies of floppy molecules are rough. All the methods share these terms, and the spin–orbit shift.", "charges_and_bond_orders": "Intrinsic charges and spin populations come from the DFT code's own form of intrinsic atomic orbitals, and bond orders are Wiberg–Mayer indices in similar orbitals.", "spin_orbit_coupling": "Its shift is that of self-consistent two-component PBE0, in a triple-zeta basis with spin–orbit core potentials on heavy atoms. A light degenerate radical has its first-order lowering instead, and a free F, Cl or Br atom has its hydride's shift plus that lowering (an atom's from the DFT code's built-in PBE atom)."}, "check_against_measurements": "This reaction counts as unchecked, as the check had too few cases like it. On 30 measured exchange enthalpies (nearly all the mean, per ligand, of replacing all of a centre's halides, methyls or hydrides with HF or water), ωB97M-V is off by a mean of 5 kJ/mol (11%), and passes the marks that were set beforehand.", "check_of_the_search": "Of 139 random reactions that were searched again, with 2.5 times the effort and other random starts, 0 of 263 species and 2 of 32 saddles came out over 4 kJ/mol lower. The largest fall in a barrier was 41 kJ/mol (13%). The reaction enthalpies moved by a mean of 0.1 kJ/mol (0.04%). That leaves out 1 whose repeat hadn't ended.", "products_less_reactants": {"enthalpy_at_298_K_kJ_per_mol": {"ωB97M-V": -29.7, "PBE0-D3(BJ)": -27.5, "r²SCAN-D4": -35.6, "ωB97M(2)": -28.1}, "agreement": "The 4 values agree on its sign. They span 8 kJ/mol, or 27% of ωB97M-V's.", "its_parts_kJ_per_mol": {"ωB97M-V electronic energy": -34.4, "spin–orbit shift": 1.9, "PBE0-D3(BJ) zero-point energy": 7.0, "heating to 298 K": -4.1}, "PBE0-D3(BJ)_entropy_at_298_K_J_per_mol_K": 45, "ωB97M-V_Gibbs_energy_at_1_bar_kJ_per_mol": {"298 K": -43, "500 K": -54, "700 K": -64}, "D3(BJ)_dispersion's_part_of_PBE0's_value_kJ_per_mol": 24.8}, "barrier": {"path": "One step, in the reactant's spin, in which one molecule of the co-reactant binds to the centre, and passes a hydrogen to the leaving ligand's donor atom. No other mechanism was searched, and one may be faster. Any complex of the two reactants isn't calculated here. Where a Lewis acid meets a base such as NH3 or H2O, the barrier from their complex can be higher by 100 kJ/mol or more.", "search": "It's the lowest found in 48 tries with the learned potential OrbMol-v2, refined in PBE0-D3(BJ). Only the potential's own saddle, which lies close by, was followed downhill to both sides.", "check_against_measurements": "This kind of step is unchecked, as the check had no such case. A check on 9 measured activation energies (of β-hydride elimination from alkyls of B, Al and Ga, and of the decay of SiH4, Si2H6 and GeH4) missed its marks, as only 5 gave a saddle in PBE0. With ωB97M-V added for such saddles, 9 of the same cases give one, and ωB97M-V is off by a mean of 10 kJ/mol (6.3%), and most on Si2H6, whose saddle lies under its products. Its changes between like molecules are 83% off, and too few are clear for a verdict.", "notes": ["The saddle lies below the separate reactants, which first bind to each other."], "from_the_separate_reactants_to_the_saddle_without_tunnelling": {"enthalpy_at_298_K_kJ_per_mol": {"ωB97M-V": -1.9, "PBE0-D3(BJ)": -9.1, "r²SCAN-D4": -17.2, "ωB97M(2)": -0.1}, "agreement": "The 4 values leave its sign open, as at least one is within 4 kJ/mol of zero. They span 17 kJ/mol.", "its_parts_kJ_per_mol": {"ωB97M-V electronic energy": 1.4, "spin–orbit shift": 2.1, "PBE0-D3(BJ) zero-point energy": -0.6, "heating to 298 K": -4.7}, "PBE0-D3(BJ)_entropy_at_298_K_J_per_mol_K": -157, "ωB97M-V_Gibbs_energy_at_1_bar_kJ_per_mol": {"298 K": 45, "500 K": 77, "700 K": 109}, "D3(BJ)_dispersion's_part_of_PBE0's_value_kJ_per_mol": -11.9}, "saddle_in_PBE0-D3(BJ)": {"imaginary_wavenumber_cm⁻¹": 876, "breaking": [{"bond": "O–H", "length_Å": 1.274, "order": 0.36}, {"bond": "Bi–N", "length_Å": 2.303, "order": 0.57}], "forming": [{"bond": "N–H", "length_Å": 1.218, "order": 0.5}, {"bond": "Bi–O", "length_Å": 2.603, "order": 0.2}], "moving_hydrogen's_intrinsic_charge_e": 0.31, "centre's_intrinsic_charge_e": 1.16, "atoms_Å": "Bi 0.000 0.000 0.000; C -0.697 4.073 1.337; C -0.762 2.924 0.342; N 0.402 2.056 0.409; C 1.631 2.638 -0.107; C 1.653 2.924 -1.601; H 0.133 4.748 1.125; H -0.575 3.694 2.353; H -1.617 4.661 1.296; H -1.648 2.323 0.562; H -0.916 3.337 -0.666; H 1.828 3.565 0.445; H 2.456 1.961 0.117; H 0.850 3.599 -1.905; H 2.600 3.388 -1.885; H 1.562 1.991 -2.161; C 3.461 0.216 2.864; C 1.975 0.253 2.557; N 1.610 -0.684 1.497; C 1.387 -2.033 1.997; C 1.388 -3.078 0.899; H 3.785 -0.774 3.194; H 3.705 0.927 3.656; H 4.038 0.481 1.976; H 1.392 0.025 3.457; H 1.684 1.258 2.244; H 2.173 -2.277 2.720; H 0.436 -2.067 2.543; H 1.246 -4.071 1.328; H 2.331 -3.072 0.350; H 0.581 -2.918 0.179; C -4.002 -0.057 0.895; C -2.731 -0.861 1.144; N -1.568 -0.072 1.467; C -1.611 0.685 2.692; C -1.719 -0.158 3.956; H -4.829 -0.715 0.619; H -3.850 0.664 0.088; H -4.306 0.498 1.785; H -2.935 -1.611 1.923; H -2.509 -1.444 0.240; H -0.702 1.289 2.740; H -2.441 1.408 2.687; H -0.888 -0.862 4.028; H -2.647 -0.734 3.983; H -1.704 0.480 4.842; O 2.496 -0.222 -0.702; H 2.302 -0.602 0.498; H 2.757 -0.910 -1.315"}}, "rates": {"method": "Transition-state theory for this one path, with no tunnelling or recrossing, for a free precursor molecule in 100 Pa of the co-reactant. It's capped where the step or its reverse would outrun the collisions of hard spheres 5 Å across. Where the two bind by over about 90 kJ/mol, most of the precursor can be held as their complex, and reacts more slowly than this. It's the forward rate alone, in the high-pressure limit, so a small molecule at a reactor's pressure can be far slower, and a surface far faster. The rates aren't checked against measurements, and an error of 10 kJ/mol changes one 8-fold at 300 °C. The methods share their entropies, whose error can be tenfold too, and isn't in the spread.", "200 °C": {"log10_of_the_rate_per_s": {"ωB97M-V": 2.0, "PBE0-D3(BJ)": 2.8, "r²SCAN-D4": 3.6, "ωB97M(2)": 1.8}, "spread_across_methods_in_powers_of_ten": 1.9, "in_ωB97M-V": {"set_by": "the saddle", "ΔH_kJ_per_mol": -2, "log10_of_the_prefactor_of_exp(−ΔH/RT)_per_s": 1.8}}, "300 °C": {"log10_of_the_rate_per_s": {"ωB97M-V": 2.0, "PBE0-D3(BJ)": 2.7, "r²SCAN-D4": 3.4, "ωB97M(2)": 1.8}, "spread_across_methods_in_powers_of_ten": 1.6, "in_ωB97M-V": {"set_by": "the saddle", "ΔH_kJ_per_mol": -1, "log10_of_the_prefactor_of_exp(−ΔH/RT)_per_s": 1.9}}, "400 °C": {"log10_of_the_rate_per_s": {"ωB97M-V": 2.0, "PBE0-D3(BJ)": 2.6, "r²SCAN-D4": 3.2, "ωB97M(2)": 1.9}, "spread_across_methods_in_powers_of_ten": 1.3, "in_ωB97M-V": {"set_by": "the saddle", "ΔH_kJ_per_mol": 0, "log10_of_the_prefactor_of_exp(−ΔH/RT)_per_s": 2.0}}}, "species": [{"species": "Bi(NEt2)3", "name": "tris(diethylamido)bismuth", "formula": "C12H30BiN3", "spin": "singlet", "starts_relaxed": {"by the learned potential": 76, "by DFT, until clearly higher": 2}, "in_PBE0-D3(BJ)": {"bonds_to_the_centre": [{"ligand": "NEt2", "count": 2, "distances_Å": {"Bi–N": 2.141}, "bond_order": 0.81, "relaxed_force_constant_N_per_m": 204, "ligand's_intrinsic_charge_e": -0.36}, {"ligand": "NEt2", "count": 1, "distances_Å": {"Bi–N": 2.153}, "bond_order": 0.81, "relaxed_force_constant_N_per_m": 195, "ligand's_intrinsic_charge_e": -0.36}], "angles_degrees": {"N–Bi–N": [90, 91, 105]}, "centre's_charge_e": {"intrinsic": 1.07, "Bader": 1.46}, "dipole_moment_D": 1.12, "highest_filled_level_eV": -5.49, "orbital_gap_eV": 5.11, "zero_point_energy_kJ_per_mol": 1090.3, "entropy_at_298_K_J_per_mol_K": 671, "strongest_harmonic_infrared_bands_[cm⁻¹,km/mol]": [[1034, 131], [2965, 151], [3006, 126], [3108, 122], [3122, 160]], "atoms_Å": "Bi 0.000 0.000 0.000; C 0.189 4.138 1.573; C -0.517 2.830 1.247; N 0.071 2.137 0.121; C -0.053 2.792 -1.163; C -1.474 2.987 -1.679; H 0.084 4.872 0.772; H 1.255 3.967 1.736; H -0.233 4.580 2.479; H -0.447 2.167 2.113; H -1.590 3.029 1.103; H 0.450 3.767 -1.128; H 0.512 2.207 -1.899; H -2.063 3.616 -1.010; H -1.467 3.465 -2.662; H -1.992 2.028 -1.772; C 3.096 -0.297 2.028; C 1.830 0.469 2.394; N 0.571 -0.168 2.053; C 0.336 -1.465 2.662; C 0.109 -1.373 4.163; H 3.157 -1.259 2.540; H 3.982 0.279 2.302; H 3.142 -0.488 0.952; H 1.841 0.679 3.471; H 1.849 1.444 1.901; H -0.558 -1.892 2.200; H 1.151 -2.179 2.470; H -0.130 -2.358 4.572; H -0.718 -0.697 4.385; H 0.994 -1.007 4.687; C -2.435 -1.282 -1.813; C -2.988 -0.661 -0.547; N -2.021 -0.530 0.520; C -2.596 0.041 1.721; C -3.472 -0.935 2.493; H -3.241 -1.471 -2.523; H -1.941 -2.233 -1.598; H -1.714 -0.631 -2.317; H -3.446 0.314 -0.795; H -3.815 -1.291 -0.197; H -1.781 0.365 2.372; H -3.185 0.943 1.482; H -2.901 -1.823 2.772; H -4.338 -1.261 1.914; H -3.847 -0.468 3.407"}}, {"species": "H2O", "name": "water", "formula": "H2O", "smiles": "O", "spin": "singlet"}, {"species": "Bi(NEt2)2(OH)", "name": "bis(diethylamido)(hydroxo)bismuth", "formula": "C8H21BiN2O", "spin": "singlet", "starts_relaxed": {"by the learned potential": 48, "by DFT, until clearly higher": 2}, "in_PBE0-D3(BJ)": {"bonds_to_the_centre": [{"ligand": "NEt2", "count": 1, "distances_Å": {"Bi–N": 2.118}, "bond_order": 0.86, "relaxed_force_constant_N_per_m": 224, "ligand's_intrinsic_charge_e": -0.35}, {"ligand": "NEt2", "count": 1, "distances_Å": {"Bi–N": 2.136}, "bond_order": 0.81, "relaxed_force_constant_N_per_m": 213, "ligand's_intrinsic_charge_e": -0.36}, {"ligand": "OH", "count": 1, "distances_Å": {"Bi–O": 2.075}, "bond_order": 0.72, "relaxed_force_constant_N_per_m": 252, "ligand's_intrinsic_charge_e": -0.51}], "angles_degrees": {"N–Bi–N": [91], "N–Bi–O": [90, 103]}, "centre's_charge_e": {"intrinsic": 1.21, "Bader": 1.57}, "dipole_moment_D": 1.92, "highest_filled_level_eV": -5.79, "orbital_gap_eV": 5.16, "zero_point_energy_kJ_per_mol": 761.4, "entropy_at_298_K_J_per_mol_K": 572, "strongest_harmonic_infrared_bands_[cm⁻¹,km/mol]": [[536, 85], [1035, 128], [2964, 88], [3046, 87], [3122, 135]], "atoms_Å": "Bi 0.000 0.000 0.000; C 2.376 2.836 -0.863; C 1.147 2.312 -1.595; N 1.009 0.870 -1.646; C 2.093 0.142 -2.275; C 2.228 0.444 -3.760; H 2.410 2.459 0.162; H 3.300 2.533 -1.358; H 2.364 3.927 -0.829; H 0.249 2.721 -1.118; H 1.137 2.717 -2.615; H 3.057 0.333 -1.782; H 1.887 -0.924 -2.148; H 1.287 0.251 -4.279; H 2.505 1.484 -3.942; H 3.003 -0.185 -4.204; C -2.393 -1.707 -2.332; C -0.871 -1.772 -2.358; N -0.212 -1.838 -1.067; C -0.540 -2.992 -0.248; C 0.006 -4.291 -0.820; H -2.790 -1.638 -3.348; H -2.740 -0.830 -1.779; H -2.833 -2.590 -1.866; H -0.560 -2.634 -2.961; H -0.485 -0.891 -2.878; H -1.623 -3.104 -0.086; H -0.096 -2.838 0.740; H 1.085 -4.219 -0.967; H -0.450 -4.536 -1.780; H -0.197 -5.120 -0.138; O 1.557 -0.809 1.107; H 2.069 -1.398 0.545"}}, {"species": "HNEt2", "name": "diethylamine", "formula": "C4H11N", "smiles": "CCNCC", "spin": "singlet"}], "run_times": ["search over shapes, conformers and spins, with the learned potential OrbMol-v2, 4 runs (3 to 46 atoms): 13 to 876 s each on 4 vCPUs (AMD EPYC).", "PBE0-D3(BJ) relaxations and vibrations, in the DFT code, 2 runs (33 to 46 atoms): 681 to 1,339 s each on 16 vCPUs (AMD EPYC).", "single points in four functionals, with PBE0's charges and bond orders, in the DFT code, 2 runs (33 to 46 atoms): 219 to 483 s each on 16 vCPUs (AMD EPYC).", "PBE0-D3(BJ) relaxations and vibrations, in the DFT code, 2 runs (3 to 16 atoms): 7 to 40 s each on 4 vCPUs (AMD EPYC).", "single points in four functionals, with PBE0's charges and bond orders, in the DFT code, 2 runs (3 to 16 atoms): 13 to 66 s each on 4 vCPUs (AMD EPYC).", "PBE0 single points without and with spin–orbit coupling, in the DFT code, 3 runs (33 to 49 atoms): 33 to 61 s each on 16 vCPUs (AMD EPYC).", "PBE0 single points without and with spin–orbit coupling, in the DFT code, 2 runs (3 to 16 atoms): 3 to 6 s each on 4 vCPUs (AMD EPYC).", "search for the saddle point, with the learned potential OrbMol-v2 (49 atoms): 3,483 s on 4 vCPUs (AMD EPYC).", "PBE0-D3(BJ) saddle search and vibrations, in the DFT code (49 atoms): 567 s on 32 vCPUs (AMD EPYC).", "single points in four functionals, with PBE0's charges and bond orders, in the DFT code (49 atoms): 319 s on 32 vCPUs (AMD EPYC)."]}